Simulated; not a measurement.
{"formula": "Rb2TlMo3F12", "space_group": "C2/m", "property": "electric field gradients and quadrupole couplings", "method": {"name": "r²SCAN+U (U = 2.7 eV on Mo)", "program": "dft", "known_error": "In our tests on 74 crystals, none a known magnet or with a U, 83 quadrupole couplings lay typically 10% from the measured ones, but small ones can be far off, and in four salts with nearly degenerate d orbitals Fe's Mössbauer splittings were mostly 1.6 to 3 times too large."}, "notes": ["The gradients are for atoms at rest. Vzz is the tensor's principal value of largest size. A coupling is the size of eQVzz/h, for the isotope's tabulated quadrupole moment Q (Stone, IAEA, INDC(NDS)-0833, 2021). A site's number counts its element's sites in the structure's order.", "Spin–orbit coupling is left out, which can move the gradients at and beside Tl. In our tests it moved some heavy elements' by next to nothing, and Bi's in Bi₂Se₃ by over half.", "We haven't compared a gradient at Tl with measurement, so the known error doesn't cover it.", "The gradients are those of the magnetic state, whose order, uneven filling of the orbitals or slight distortion can give a site a gradient or an asymmetry that the structure's symmetry forbids. Where it makes a site's atoms differ, the largest is given. An NQR line leaves out the hyperfine field of that order, which would split it.", "The remaining notes are on the crystal's structure and ground state.", "The gap in r²SCAN+U may be too narrow, but a U on Mo or W can also open a gap in a crystal that is really a metal.", "r²SCAN+U can choose the wrong magnetic order, or give one to a crystal that really has none."], "caution": "Some of these results are doubtful; see the notes after them.", "values": {"sites": {"Rb": {"Vzz_1e21_V_per_m2": -1.14, "asymmetry": 1.0, "isotope": "87Rb", "quadrupole_coupling_size_MHz": 3.68, "highest_NQR_line_MHz": 2.12}, "Tl": {"Vzz_1e21_V_per_m2": -11.4, "asymmetry": 0.24}, "Mo1": {"Vzz_1e21_V_per_m2": -12.0, "asymmetry": 0.02, "isotope": "95Mo", "quadrupole_coupling_size_MHz": 6.36, "highest_NQR_line_MHz": 1.91}, "Mo2": {"Vzz_1e21_V_per_m2": -9.61, "asymmetry": 0.27, "isotope": "95Mo", "quadrupole_coupling_size_MHz": 5.11, "highest_NQR_line_MHz": 1.51}, "F1": {"Vzz_1e21_V_per_m2": 6.99, "asymmetry": 0.19}, "F2": {"Vzz_1e21_V_per_m2": 9.95, "asymmetry": 0.44}, "F3": {"Vzz_1e21_V_per_m2": 9.69, "asymmetry": 0.34}, "F4": {"Vzz_1e21_V_per_m2": 7.28, "asymmetry": 0.08}}}, "structure": {"cell": {"a": 13.451, "b": 7.754, "c": 7.516, "beta": 120.04}, "sites": [["Rb", "4i", 0.3387, 0, 0.0933], ["Tl", "2a", 0, 0, 0], ["Mo", "2c", 0, 0, 0.5], ["Mo", "4f", 0.25, 0.25, 0.5], ["F", "4i", 0.1235, 0, 0.7977], ["F", "4i", 0.3126, 0, 0.5763], ["F", "8j", 0.0822, 0.1897, 0.424], ["F", "8j", 0.2011, 0.2141, 0.1987]], "relaxed_in": "r²SCAN+U (U = 2.7 eV on Mo)", "starting_structure": "a calculated one from the Alexandria database"}, "ground_state": {"method": "r²SCAN+U", "program": "dft", "energy_above_hull_meV_per_atom": 16, "magnetic_order": "ferrimagnetic"}, "notes_on_the_results": {"notes": ["Where the asymmetry is near 1, Vzz's sign and axis say little.", "The remaining notes are on the crystal's structure and ground state.", "The crystal's relaxation began in space group R-3m with 18 atoms in the primitive cell, and didn't keep that symmetry.", "In rougher runs, whose k-points may differ, another magnetic order lies only 0.2 meV per Mo above the one that is given, and has a gap in r²SCAN+U that is about 0.3 eV wider."]}, "run_times": {"this_property": ["r²SCAN+U single point with electric field gradients (18 atoms, 128 k-points, spin-polarised): 46 s on 16 vCPUs (Intel Xeon)."]}}